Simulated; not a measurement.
{"formula": "Mo2Pd3", "space_group": "I4/mmm", "property": "Bader charges", "method": {"name": "r²SCAN, with Bader's analysis of the density", "program": "our DFT code", "known_error": "In our tests on over 100 crystals, our DFT code's and VASP's mean charges of an element differed by 0.01 e in the median, and by about 0.3 e at most, in perchlorates, where our DFT code's match a calculation with all the electrons."}, "notes": ["Sites are numbered by element in the order of the structure's list, and are given only where an element's atoms differ by 0.05 e or more.", "A Bader charge is not an oxidation state: in a salt it's usually smaller, and in an alloy it also counts how the atoms share the space.", "Our own script averages the atoms' charges, and gives any maximum of the density on a bond between two like atoms of a non-metal or metalloid to those atoms.", "Electrons between the atoms, as in an electride, count as an atom's unless the density has a maximum there."], "caution": "The crystal's structure or ground state is in some doubt; see the notes after the results.", "structure": {"cell": {"a": 2.733, "c": 20.028}, "sites": [["Mo", "4e", 0, 0, 0.3987], ["Pd", "2a", 0, 0, 0], ["Pd", "4e", 0, 0, 0.1978]], "relaxed_in": "r²SCAN", "starting_structure": "a calculated one from the Alexandria database"}, "values": {"mean_charges_e": {"Mo": 0.67, "Pd": -0.45}, "charges_of_unlike_sites_e": {"Pd1": -0.61, "Pd2": -0.37}, "mean_basin_volumes_Å3": {"Mo": 13.9, "Pd": 15.6}}, "ground_state": {"method": "r²SCAN", "program": "our DFT code", "energy_above_hull_meV_per_atom": 55, "magnetic_order": "antiferromagnetic", "kind_of_order_is_decided_in_this_method": false}, "notes_on_the_results": {"notes": ["The remaining notes are on the crystal's structure and ground state.", "The magnetic order is undecided, since the lowest states are too close to rank with confidence. DFT often gives a metal weak moments that the real one lacks, so this one's may not be real."]}, "run_times": {"this_property": ["Our DFT code, r²SCAN single point with Bader charges (10 atoms, 800 k-points, spin-polarised): 51 s on 16 vCPUs (AMD EPYC)."]}}